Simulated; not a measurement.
{"formula": "In2AlAs3", "space_group": "I-4m2", "property": "vacancy", "of": {"defect": "In vacancy", "ends_as": "As on In's site beside a vacancy of As", "charge": 0}, "method": {"name": "r²SCAN+rVV10 supercell, relaxed in a fixed cell", "program": "dft", "known_error": "In 25 pure metals the vacancy's energy was 0.3 eV from the measured one on average and up to 1.1 eV off, and five vacancies other than O's in compounds with a gap were 0.2 to 1.1 eV too low; no alloy or metallic compound was checked, and of magnetic compounds only two oxides, whose O vacancies were 0.3 and 0.9 eV too high."}, "notes": ["It is in a supercell of 60 atoms that repeats every 11.1 Å.", "In the compound the chemical potential of In is at most its element's, and wherever it is lower, the vacancy costs less by as much.", "Only the neutral defect was calculated, though in a crystal with a gap a charged one may cost less."], "caution": "The crystal's structure or ground state is in some doubt; see the notes after the results.", "values": {"formation_energy_with_its_atom_put_in_its_element_eV": 3.36, "the_same_with_no_atom_moved_eV": 4.22, "element_as": "fcc In (space group Fm-3m)", "change_of_net_moment_muB": 1.0}, "structure": {"cell": {"a": 4.196, "c": 17.837}, "sites": [["In", "4e", 0, 0, 0.3374], ["Al", "2a", 0, 0, 0], ["As", "2c", 0, 0.5, 0.25], ["As", "4f", 0, 0.5, 0.5742]], "relaxed_in": "r²SCAN+rVV10", "starting_structure": "a calculated one, made by putting other elements into a structure from the Materials Project or the Crystallography Open Database and relaxing it with the learned potential PET-OMat"}, "ground_state": {"method": "r²SCAN+rVV10", "program": "dft", "energy_above_hull_meV_per_atom": 13, "magnetic_order": "none"}, "notes_on_the_results": {"notes": ["Relaxing moves the nearest atoms: 4 As by 0.09 to 2.36 Å inwards. One As atom moves into the empty site and leaves its own, so the defect is an antisite beside a vacancy of As. The distances that shorten by 0.4 Å or more, to under 3.6 Å, are 2 As–As from 4.32 to 2.51 Å, 1 In–In from 4.20 to 3.03 Å and 1 As–As from 4.20 to 2.59 Å.", "The crystal's gap in r²SCAN+rVV10 is 0.83 eV, and the vacancy leaves 1.0 electrons in it, about 0.4 eV above the valence band.", "A learned potential (PET-OMat) gave DFT its first guess, and found no other low minimum by pushing the atoms around this vacancy. Five further starting structures for DFT had a new bond between two of the vacancy's anions, or one anion moved into the empty site. One of the second kind gave the lowest form. Also relaxed: the same site from its first guess, 0.46 eV higher (its largest move is As's 0.46 Å); the same site from a starting structure with an anion in the empty site, 0.93 eV higher (its largest move is As's 2.51 Å, its shortest new contact is As–As at 2.48 Å and its highest filled level lies about 0.5 eV above the valence band).", "The remaining notes are on the crystal's structure and ground state.", "At its size, the gap in r²SCAN+rVV10 is typically 20 to 40% too narrow, by our tests, and can be under half the real one."]}, "run_times": {"this_property": ["The learned potential PET-OMat, relaxations of a supercell with a vacancy (59 atoms, 1 defect position): 28 s on 16 vCPUs (Intel Xeon).", "r²SCAN+rVV10 relaxation in a fixed cell, 11 runs (8 k-points): from 48 s (59 atoms, 5 steps) to 3.4 min (59 atoms, spin-polarised, 5 steps) on 16 vCPUs (AMD EPYC), summing to 17 min.", "r²SCAN+rVV10 single point, 18 runs: from 13 s (6 atoms, 360 k-points) to 4.6 min (59 atoms, 36 k-points, spin-polarised) on 16 vCPUs, summing to 32 min.", "r²SCAN+rVV10 single point (6 atoms, 80 k-points): 15 s on 4 vCPUs (AMD EPYC).", "Together these used 13 vCPU-hours.", "Its runs, timed or not, include those on the perfect crystal, but not any shared ones behind its element's energy."]}}